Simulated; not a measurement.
{"material": "amorphous Sb₂₀Ag₁₅As₁₅Se₅₀", "nominal_atomic_percent": {"Ag": 15.0, "As": 15.0, "Sb": 20.0, "Se": 50.0}, "how_its_cells_were_made": "The learned potential PET-MAD-S 1.6 cooled 6 melts of about 100 atoms (starting temperature 1000 to 1200 K) at 8.2 to 9.5 K/ps, under 1 GPa and with its pressure corrected to DFT's, to 45% of their starting temperature, and then to 300 K in a few ps. VASP, in r²SCAN+rVV10 without spin, then relaxed each glass's atoms and volume at 0 K. The melts were cooled under a load, which was chosen to bring six trial glasses near their measured densities. So fast a quench leaves more disorder than a real glass has, and the composition may really crystallise or unmix.", "cell": "Number 3 of 6. One cell's values scatter about the glass's.", "atoms_in_the_cell": {"Ag": 15, "As": 15, "Sb": 20, "Se": 50}, "structure": {"method": "A learned potential's quench, last relaxed in r²SCAN+rVV10 by our DFT code.", "cubic_cell_side_angstrom": 13.964, "positions_angstrom": {"Ag": [[5.74, 5.15, 1.07], [13.5, 8.23, 4.06], [0.01, 11.27, 7.56], [1.53, 3.59, 1.8], [2.64, 3.82, 12.99], [4.94, 13.0, 9.93], [7.49, 11.76, 9.06], [3.33, 0.93, 8.41], [0.94, 10.2, 2.54], [1.92, 7.43, 2.76], [5.73, 8.58, 8.41], [12.6, 1.85, 6.19], [6.64, 3.16, 7.12], [5.19, 5.57, 7.99], [0.46, 13.91, 8.58]], "As": [[8.27, 4.21, 0.93], [10.17, 10.89, 0.38], [5.99, 13.26, 4.54], [11.86, 10.23, 12.63], [1.64, 7.62, 5.56], [1.21, 0.15, 3.95], [4.54, 6.2, 11.29], [3.35, 8.59, 13.48], [5.48, 13.45, 13.09], [5.36, 0.81, 2.66], [9.21, 9.69, 3.69], [1.26, 8.63, 7.75], [2.44, 6.52, 8.48], [2.96, 1.6, 2.92], [0.88, 12.8, 1.84]], "Sb": [[5.68, 9.26, 3.59], [9.52, 8.79, 10.49], [0.23, 7.8, 12.13], [6.59, 3.36, 10.85], [0.27, 2.99, 9.92], [7.98, 0.13, 7.67], [10.96, 3.4, 11.57], [11.91, 12.5, 11.17], [6.68, 10.25, 13.21], [9.35, 3.38, 8.11], [7.71, 6.2, 4.98], [0.24, 0.89, 12.71], [12.38, 5.66, 7.18], [11.84, 12.61, 4.59], [11.83, 1.96, 1.67], [11.59, 6.87, 1.21], [4.01, 10.71, 6.67], [11.32, 9.43, 7.12], [8.26, 1.46, 0.92], [4.08, 4.72, 4.99]], "Se": [[13.58, 5.97, 2.49], [13.75, 2.08, 3.74], [12.13, 6.36, 12.6], [10.52, 1.61, 9.6], [9.67, 11.32, 5.42], [3.52, 9.4, 1.84], [10.3, 1.18, 13.29], [8.88, 4.72, 12.66], [7.44, 10.94, 2.55], [6.58, 10.69, 6.86], [0.95, 2.31, 7.59], [3.64, 8.12, 10.09], [9.15, 8.23, 7.94], [4.93, 12.78, 1.4], [0.01, 3.3, 13.67], [4.31, 11.63, 12.11], [13.77, 10.82, 4.92], [5.25, 3.31, 13.07], [7.19, 0.25, 10.07], [13.05, 7.95, 8.69], [10.71, 3.65, 5.95], [7.79, 12.59, 12.98], [2.18, 13.95, 0.15], [3.25, 2.25, 5.18], [8.97, 8.9, 13.74], [12.66, 13.37, 1.08], [5.59, 7.23, 6.05], [7.04, 9.67, 10.62], [10.22, 5.26, 9.67], [6.71, 6.01, 10.28], [4.69, 3.21, 8.98], [11.97, 13.39, 7.02], [2.23, 1.73, 11.1], [11.4, 7.33, 5.4], [7.04, 7.22, 2.66], [3.51, 5.22, 2.52], [0.19, 11.84, 10.16], [3.85, 12.15, 4.47], [11.26, 10.15, 2.42], [6.58, 3.86, 4.54], [10.29, 4.75, 2.19], [9.65, 1.12, 3.06], [1.02, 5.5, 10.18], [0.94, 5.43, 6.16], [10.27, 11.16, 9.55], [5.68, 0.62, 6.57], [5.41, 7.35, 13.27], [13.87, 9.83, 13.87], [1.97, 6.62, 13.72], [2.97, 12.24, 8.42]]}}, "density": {"method": "The volume that VASP's r²SCAN+rVV10 gave after the learned potential's quench.", "known_error": "It was about 4% under the measured density in 32 chalcogenide glasses and films.", "g_per_cm3": 5.56}, "thermal_conductivity": {"method": "Calculated by the harmonic theory of Allen and Feldman, in r²SCAN+rVV10 without spin, by our plane-wave PAW DFT code. That relaxed the cell's atoms again at its volume, to 0.003 eV/Å, and found its force constants by perturbation theory, at 420 eV and Γ. They were interpolated to 4×4×4 wavevectors. The long-ranged forces of the Born charges are left out in this cell, where the filled and empty levels at that k-point, which may be a defect's, lie within 0.5 eV, and the levels there are smeared by 0.05 eV. A mode's diffusivity sums its couplings to the others by the heat flux, and we gave that sum's delta function a Gaussian's standard deviation of 0.34 meV, which is four spacings of the lower half of the modes. The modes have Bose–Einstein statistics, and the structure is frozen at every temperature. Anharmonicity, the long free paths of sound waves, any electrons' heat and a film's interfaces are left out.", "known_error": "It usually reads low, and it failed its check on changes. For about 35 chalcogenide glasses and films at room temperature, it gave a median of about 0.75 of the measured value, and 0.6 to 1.15 for eight in ten. Most bulk selenides read about 0.7, as did Ge₂Sb₂Te₅, the best-measured film, while one laboratory's films and two Te-rich glasses mostly read high. It followed the changes among bulk Ge–Ga–Se glasses, but among like tellurides it did worse than assuming none. Other temperatures are unchecked, and many such glasses soften or crystallise below 600 K.", "at_300_k_w_per_m_k": 0.162, "along_x_y_and_z_at_300_k_w_per_m_k": [0.154, 0.142, 0.189], "by_temperature_w_per_m_k": {"100 K": 0.148, "150 K": 0.156, "200 K": 0.159, "250 K": 0.161, "300 K": 0.162, "400 K": 0.163, "500 K": 0.163, "600 K": 0.163}}, "run_times": ["r²SCAN+rVV10 relaxation, perturbation theory and Allen–Feldman sums in our DFT code (100 atoms): 4,038 s on 16 vCPUs (AMD EPYC)."]}